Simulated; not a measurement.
{"formula": "Cs3Rh2O6", "space_group": "R-3", "property": "electric field gradients and quadrupole couplings", "method": {"name": "r²SCAN", "program": "dft", "known_error": "In our tests on 74 crystals, none a known magnet or with a U, 83 quadrupole couplings lay typically 10% from the measured ones, but small ones can be far off, and in four salts with nearly degenerate d orbitals Fe's Mössbauer splittings were mostly 1.6 to 3 times too large."}, "notes": ["The gradients are for atoms at rest. Vzz is the tensor's principal value of largest size. A coupling is the size of eQVzz/h, for the isotope's tabulated quadrupole moment Q (Stone, IAEA, INDC(NDS)-0833, 2021). A site's number counts its element's sites in the structure's order.", "The remaining notes are on the crystal's structure and ground state.", "Without a U, r²SCAN can turn an insulating oxide or halide with moments into a metal.", "r²SCAN can give a metal moments that are too large, or that the real one lacks, and can choose the wrong order."], "caution": "Some of these results are doubtful; see the notes after them.", "structure": {"cell": {"a": 11.882, "c": 10.546}, "sites": [["Cs", "18f", 0.0288, 0.4026, 0.3249], ["Rh", "3a", 0, 0, 0], ["Rh", "3b", 0, 0, 0.5], ["Rh", "6c", 0, 0, 0.2499], ["O", "18f", 0.021, 0.1356, 0.3765], ["O", "18f", 0.0317, 0.1381, 0.8743]], "relaxed_in": "r²SCAN", "starting_structure": "a guess, made by putting other elements into another crystal's structure, and relaxing or resizing it with learned potentials"}, "values": {"sites": {"Cs": {"Vzz_1e21_V_per_m2": -14.6, "asymmetry": 0.45, "isotope": "133Cs", "quadrupole_coupling_size_MHz": 1.22, "highest_NQR_line_MHz": 0.255}, "Rh1": {"Vzz_1e21_V_per_m2": 1.93, "asymmetry": 0.0}, "Rh2": {"Vzz_1e21_V_per_m2": 1.94, "asymmetry": 0.0}, "Rh3": {"Vzz_1e21_V_per_m2": 2.51, "asymmetry": 0.0}, "O1": {"Vzz_1e21_V_per_m2": -7.7, "asymmetry": 0.18, "Vzz_axis": "at right angles to c", "isotope": "17O", "quadrupole_coupling_size_MHz": 4.77, "highest_NQR_line_MHz": 1.42}, "O2": {"Vzz_1e21_V_per_m2": -7.97, "asymmetry": 0.19, "Vzz_axis": "at right angles to c", "isotope": "17O", "quadrupole_coupling_size_MHz": 4.93, "highest_NQR_line_MHz": 1.47}}}, "ground_state": {"method": "r²SCAN", "program": "dft", "energy_above_hull_meV_per_atom": 0, "magnetic_order": "ferromagnetic", "kind_of_order_is_decided_in_this_method": false}, "notes_on_the_results": {"notes": ["By Löwdin's projections, O1's p orbital along the axis of Vzz holds 1.70 electrons, and the two across it 1.56 each on average; O2's p orbital along the axis of Vzz holds 1.73 electrons, and the two across it 1.54 each on average. These counts move charge from anions to cations, so they compare only between sites with like neighbours, and to about 0.03 electron. In our tests an imbalance of under 0.2 electron followed the gradient poorly.", "At Cs, Rh1, Rh2 and Rh3, a coarser mesh of k-points may change the gradient by up to a quarter, or by 0.04 × 10²¹ V/m² where it is small.", "The gradients are those of the magnetic state, whose order, uneven filling of the orbitals or slight distortion can give a site a gradient or an asymmetry that the structure's symmetry forbids. Where it makes a site's atoms differ, the largest is given. Vzz runs from +2.31 to +2.51 at Rh3. An NQR line leaves out the hyperfine field of that order, which would split it.", "The remaining notes are on the crystal's structure and ground state.", "The magnetic order is undecided, since an order that lay near or below parallel spins in rougher runs has no final run on this structure.", "A distortion to a lower symmetry shifts atoms by up to 0.03 Å, which is averaged out in the structure that is given.", "The ground state leaves out spin–orbit coupling, which is strong on Rh, and can change or remove the moments, and with them the order and any gap."]}, "run_times": {"this_property": ["r²SCAN single point with electric field gradients, 2 runs (22 atoms, spin-polarised): 2.2 min (250 k-points) and 4.6 min (540 k-points) on 16 vCPUs (Intel Xeon).", "r²SCAN single point (22 atoms, 250 k-points, spin-polarised): 2.4 min on 16 vCPUs (Intel Xeon).", "Together these used 2.4 vCPU-hours."]}}